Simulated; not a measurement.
{"formula": "BaBi2B4O10", "space_group": "P2_1/c", "property": "surface energy and band edges", "of": {"face": "(0 1 0)", "termination": "O (out of BaBO2), with half a plane of O at 0.49 Å, O at 0.94 Å, BaBO (out of BaBO2) at 1.11 Å and B at 1.22 Å beneath it as cut"}, "method": {"name": "r²SCAN on a slab, with HSE06 for the band edges that are marked so", "program": "dft", "known_error": "In our tests on ten faces, ionisation energies were on average 0.4 eV off in HSE06 and 0.8 in r²SCAN, and up to 1.1 and 1.7 too low (MgO), and seven faces' affinities 0.3 and 0.4 eV off on average, and up to 0.9 and 1.2; the surface energy is untested."}, "notes": ["The cut parts groups that share a corner in the crystal, and leaves the bridging O on only one of them. Such a face may bond again in a way that wasn't found, and lie much lower.", "The band edges are the crystal's own, and leave out the face's states in the gap.", "The cut isn't flat, but goes round some atoms.", "The cut breaks 8.1 Ba–O (2.76 to 3.19 Å), 6.5 Bi–O (2.13 to 2.60 Å) and 3.2 B–O (1.44 to 1.45 Å) bonds per nm², besides 1.6 Bi–O (2.91 Å) contacts, for the two new faces together.", "The slab is bare and stoichiometric. A learned potential (PET-OMat) chose its cut and starting positions, from which r²SCAN relaxed it, with its middle held. A reconstruction may have been missed.", "The remaining notes are on the crystal's structure and ground state.", "With spin–orbit coupling a gap in r²SCAN is usually too narrow, so it needn't be nearer the real one than the gap without."], "caution": "Some of these results are doubtful; see the notes after them.", "structure": {"cell": {"a": 10.173, "b": 6.392, "c": 12.491, "beta": 102.99}, "sites": [["Ba", "4e", 0.1276, 0.0936, 0.3765], ["Bi", "4e", 0.273, 0.6493, 0.6283], ["Bi", "4e", 0.4834, 0.178, 0.6169], ["B", "4e", 0.0063, 0.1094, 0.1048], ["B", "4e", 0.1971, 0.1292, 0.659], ["B", "4e", 0.2166, 0.5842, 0.3276], ["B", "4e", 0.3879, 0.2049, 0.8297], ["O", "4e", 0.0556, 0.5818, 0.6374], ["O", "4e", 0.0889, 0.2353, 0.5766], ["O", "4e", 0.1264, 0.6641, 0.3996], ["O", "4e", 0.1323, 0.0083, 0.73], ["O", "4e", 0.2733, 0.5024, 0.0966], ["O", "4e", 0.2874, 0.7272, 0.7982], ["O", "4e", 0.2889, 0.2124, 0.2257], ["O", "4e", 0.313, 0.0653, 0.8885], ["O", "4e", 0.4385, 0.124, 0.4054], ["O", "4e", 0.4959, 0.0965, 0.7901]], "relaxed_in": "r²SCAN", "starting_structure": "a calculated one from the Materials Project", "slab": {"atoms": 204, "thickness_A": 19.2, "surface_cell": {"a": 10.17, "b": 12.49, "gamma": 103.0}}}, "values": {"surface_energy_J_per_m2": 0.94, "ionisation_energy_eV": 6.95, "electron_affinity_eV": 3.03, "ionisation_energy_hse06_eV": 7.52, "electron_affinity_hse06_eV": 2.82, "gap_at_face_eV": 2.39, "filled_surface_states_above_valence_top_eV": 0.76, "empty_surface_states_below_conduction_bottom_eV": 0.77, "tensile_surface_stress_averaged_over_directions_N_per_m": 0.4, "outer_atoms_move_out_from_slab_middle_A": {"O": 0.0}}, "ground_state": {"method": "r²SCAN", "program": "dft", "energy_above_hull_meV_per_atom": 0, "magnetic_order": "none"}, "notes_on_the_results": {"notes": ["The face's states suggest that broken B–O bonds are left dangling, and a face that rebonds can have a far lower energy and other band edges.", "The values leave out spin–orbit coupling, which takes the crystal's gap from 3.92 to 3.51 eV, and can move both band edges.", "Another cut of this face gives 0.82 J/m².", "The remaining notes are on the crystal's structure and ground state.", "The ground state's band edges weren't searched for again with spin–orbit coupling, so its gap with that may be too wide.", "Without spin–orbit coupling, a wide gap in r²SCAN of an oxide of Bi is typically within about 10% of the measured edge of absorption."]}, "run_times": {"this_property": ["The learned potential PET-OMat, first guess at the structure, which DFT may not use (68 atoms): 29 s on 4 vCPUs (AMD EPYC).", "The learned potential PET-OMat, screening and relaxations of candidate slabs, 6 runs: from 11 s (at most 128 atoms) to 21 min (at most 200 atoms, 8 faces) on 16 vCPUs (AMD EPYC), summing to 42 min.", "r²SCAN relaxation in a fixed cell, 8 runs (cell with vacuum): from 28 s (68 atoms, 6 k-points, 7 steps) to 3.1 min (204 atoms, 4 k-points, 9 steps) on 16 vCPUs, summing to 14 min.", "r²SCAN single point, 15 runs: from 12 s (68 atoms, 16 k-points) to 1.8 min (204 atoms, 4 k-points, cell with vacuum) on 16 vCPUs (AMD EPYC), summing to 11 min.", "r²SCAN single point with band energies, 6 runs: from 11 s (68 atoms, 12 k-points, bands at 1 k-point) to 4.9 min (204 atoms, 4 k-points, bands at 14 k-points, cell with vacuum) on 16 vCPUs, summing to 15 min.", "HSE06 single point with band energies (68 atoms, 12 k-points, bands at 2 k-points): 46 s on 32 vCPUs (AMD EPYC).", "HSE06 single point, 4 runs (cell with vacuum): from 52 s (68 atoms, 4 k-points) to 4.2 min (136 atoms, 2 k-points) on 16 vCPUs, summing to 9.8 min.", "Together these used 25 vCPU-hours.", "These runs were for 4 cuts of its faces together."]}}